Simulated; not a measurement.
{"formula": "Rh2O3", "space_group": "R-3c", "property": "an insulator's optical gap, which is its quasiparticle gap less the exciton's binding", "method": {"name": "G₀W₀ with the Bethe–Salpeter equation, starting from the crystal as relaxed in r²SCAN", "program": "dft", "as_run": ["Optical gap by G₀W₀ and the Bethe–Salpeter equation, in the DFT code, from r²SCAN's states on its structure from r²SCAN. Spin–orbit coupling, phonons and the ions' screening are left out."], "by_quantity": ["optical gap: G₀W₀ and the Bethe–Salpeter equation, for the lowest exciton, which may be dark or indirect; estimated for the indirect exciton, with the direct one at 1.67 eV"], "in_general": "The lowest singlet exciton's binding energy is taken off G₀W₀'s gap from r²SCAN, which copper can make 1 eV too low. Spin–orbit coupling, phonons and the ions' screening are left out. The result missed 45 measured optical gaps above 3 eV by 0.4 eV on average, against HSE06's 0.8. It was 0.3 eV too high in d⁰ and f⁰ oxides under 5 eV, probably partly because our basis is incomplete, and averaged 0.3 too low above 5 eV. The DFT code calculates the quasiparticle levels and solves the equation. Our own scripts extrapolate both in k-points and basis, subtract the binding from the gap, and use the Wannier–Mott formula for an exciton that is too wide.", "caveats": ["No parameter was fitted to measurement, but r²SCAN is G₀W₀'s usual start here because it came nearest to measured gaps in tests, which may have included this crystal."]}, "notes": ["Optical gap by G₀W₀ and the Bethe–Salpeter equation, in the DFT code, from r²SCAN's states on its structure from r²SCAN. Spin–orbit coupling, phonons and the ions' screening are left out."], "values": {"optical_gap_by_G₀W₀_and_the_Bethe–Salpeter_equation_in_eV": "1.49 (estimated for the indirect exciton, with the direct one at 1.67 eV)", "energy_of_the_lowest_direct_exciton_by_G₀W₀_and_the_Bethe–Salpeter_equation_in_eV": 1.67, "excess_of_the_least_direct_gap_over_the_band_gap_by_G₀W₀_before_the_exciton_in_eV": 0.17, "binding_energy_of_the_exciton_that_the_optical_gap_counts_in_eV": 0.13, "band_gap_by_G₀W₀_before_the_exciton_in_eV": 1.62, "is_found_to_have_a_dark_or_weak_lowest_exciton_with_no_bright_line_within_0.4_eV_(counted_as_no_if_its_brightness_isn't_calculated)": false}, "structure": {"cell": {"a": 5.139, "c": 13.879}, "sites": [["Rh", "12c", 0, 0, 0.151], ["O", "18e", 0.2998, 0, 0.25]], "relaxed_in": "r²SCAN", "starting_structure": "a calculated one from the Materials Project"}, "notes_on_the_results": {"notes": ["Band gap by G₀W₀: 1.62 eV, indirect, from Γ to the zone-boundary point k = (0, 0.5, 1). The least direct gap is 1.80 eV, at a point near k = (0, 0.27, 0.36). Here k is in the reciprocal axes of the conventional cell.", "On r²SCAN's bands, all moved by one shift, the equation binds the lowest singlet exciton by 0.13 eV below the least direct gap, with an electronic permittivity of 13.21 in the random-phase approximation, after numerical corrections to the 0.12 and 0.12 eV that meshes of 216 and 512 k-points give. G₀W₀'s own levels, by a run on a coarse mesh, hardly change that.", "The lowest singlet (2 states alike) is dark, with an oscillator strength of only about 0.001 per nm³. It sets the optical gap all the same, since it can still absorb a little, by itself or with a phonon. The first bright line lies about 58 meV above it.", "Optical gap: 1.49 eV, with a numerical error of about 0.06 eV. That is an estimate of the indirect exciton's energy. Only the direct exciton is calculated, which lies at 1.67 eV, and the indirect one is taken to be bound as strongly. Light makes an indirect exciton only with a phonon, so absorption begins weakly."], "on_the_method": {"caveats": ["Optical gap: 1.49 eV, with a numerical error of about 0.06 eV. That is an estimate of the indirect exciton's energy."], "uncertainty_of_the_calculation": {"optical gap": "0.06 eV"}}}, "run_times": {"this_calculation": ["G₀W₀@r²SCAN quasiparticle energies with their ground state, 5 runs (10 atoms): from 6 s (4 k-points, 292 bands, 100 eV screening cutoff) to 17 min (4 k-points, 1,974 bands, 400 eV screening cutoff) on 4 vCPUs (Intel Xeon), summing to 25 min.", "G₀W₀@r²SCAN quasiparticle energies with their ground state (10 atoms, 128 k-points, 292 bands, 100 eV screening cutoff): 3.2 min on 16 vCPUs (AMD EPYC).", "r²SCAN single point with band energies, 4 runs (10 atoms): from 6 s (6×6×6 k-mesh, bands at 21 k-points) to 9 s (432 k-points, bands at 53 k-points) on 4 vCPUs (Intel Xeon), summing to 28 s.", "r²SCAN DFPT permittivity and Born charges with their ground state (10 atoms, 432 k-points, 576-point k-mesh for the field's response in a reduced basis, 1,152-point k-mesh for the sum of the electric susceptibility): 2.8 min on 16 vCPUs (Intel Xeon).", "BSE@r²SCAN singlet and triplet excitons with their ground state and RPA screening, 5 runs (10 atoms): from 11 s (4×4×4 k-mesh, 8 valence and 4 conduction bands, 85 empty bands in the screening, 50 eV screening cutoff) to 11 min (8×8×8 k-mesh, 8 valence and 4 conduction bands, 85 empty bands in the screening, 50 eV screening cutoff) on 16 vCPUs, summing to 21 min.", "BSE@G₀W₀@r²SCAN singlet exciton with its quasiparticle energies and ground state (10 atoms, 6×6×6 k-mesh, 8 valence and 4 conduction bands, 240 empty bands in the screening, 100 eV screening cutoff): 9.1 min on 16 vCPUs (AMD EPYC).", "Together these used 11 vCPU-hours."]}}